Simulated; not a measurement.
{"formula": "Pu2Pt4GaSi3", "space_group": "P-4m2", "property": "orbital make-up of the electronic states", "method": {"name": "r²SCAN, with Löwdin's projections of the states", "program": "our DFT code", "known_error": "In our tests on 61 crystals, our DFT code and VASP agreed within 0.05 eV on a centre and 1 point on a share nine times in ten, but another choice of orbitals often changes a share by 10 to 60% of itself, and typically moves a centre by 0.1 eV, or by 0.3 for an early metal's d and 0.7 for a metal's p."}, "notes": ["Our DFT code projects the states on free atoms' orbitals, made orthogonal by Löwdin's method, and our own script averages over energy, so counts and shares are approximate.", "A shell's centre is the mean energy of the middle 80% of its filled states, over all its element's atoms, and its marks are the means around their 10% and 90% points. Its count includes its share of the bonds, so a formally empty shell has one too.", "Energies are from the Fermi level, and states are counted down to −12 eV, or −17 for Pu 6d, Ga 4s, Ga 4p and Si 3p. A shell may have gaps between its marks, so its centre is a mean and needn't be a level. Weight in a distant band can pull a mark far out, and the centre too.", "In reality the 5f states of Pu are much changed by spin–orbit coupling and by correlation, which are left out, so their figures are only a rough guide.", "Densities of states are of both spins, and are converged to about 5%, except beside narrow peaks and in dips. Those at the Fermi level are averaged over about 0.1 eV, so beside a steep edge they take in its tail.", "The rest of the states lies in shells that aren't named, such as most elements' outer s, or in no orbital, as between the atoms. Most metals' empty p shells aren't projected on, so their neighbours' counts and shares take in part of that weight.", "The d shell of Pu is wide enough to take in part of the neighbours' states, so its weight in the filled states and at the Fermi level can be too high.", "These states are calculated without spin–orbit coupling, which would split Pt 5d.", "The remaining notes are on the crystal's structure and ground state.", "A partly filled 5f shell has several states in r²SCAN, and a calculation can end in one that is up to 0.1 eV per atom above the lowest, with another gap and another ranking of the magnetic orders. In our tests, r²SCAN's volumes for metals with moments on plutonium ran from 6% too small to 10% too large.", "The ground state's moments on plutonium are the spins alone, without the orbital moments that spin–orbit coupling brings. The real moments on plutonium, and their order, may be quite different, and in many such metals they vanish.", "DFT can miss strong correlation in the 5f bands of plutonium, so the real states at the Fermi level may be quite different.", "r²SCAN can give a metal moments that are too large, or that the real one lacks, and can choose the wrong order."], "structure": {"cell": {"a": 4.227, "c": 9.96}, "sites": [["Pu", "2g", 0, 0.5, 0.2539], ["Pt", "1a", 0, 0, 0], ["Pt", "1b", 0.5, 0.5, 0], ["Pt", "2g", 0, 0.5, 0.632], ["Ga", "1c", 0.5, 0.5, 0.5], ["Si", "1d", 0, 0, 0.5], ["Si", "2g", 0, 0.5, 0.8701]], "relaxed_in": "r²SCAN", "starting_structure": "a calculated one from the Alexandria database"}, "values": {"filled_shells": {"Pu 6d": {"electrons_per_atom": 2.5, "centre_eV": -3.57, "lower_mark_eV": -9.1, "upper_mark_eV": -0.4}, "Pu 5f": {"electrons_per_atom": 5.3, "centre_eV": -1.1, "lower_mark_eV": -2.1, "upper_mark_eV": -0.4}, "Pt 5d": {"electrons_per_atom": 8.9, "centre_eV": -4.27, "lower_mark_eV": -6.2, "upper_mark_eV": -2.1}, "Ga 4s": {"electrons_per_atom": 1.1, "centre_eV": -7.16, "lower_mark_eV": -10.2, "upper_mark_eV": -1.9}, "Ga 4p": {"electrons_per_atom": 2.1, "centre_eV": -3.79, "lower_mark_eV": -8.5, "upper_mark_eV": -0.5}, "Si 3p": {"electrons_per_atom": 2.7, "centre_eV": -4.09, "lower_mark_eV": -6.9, "upper_mark_eV": -0.7}}, "states_at_the_fermi_level_per_eV_per_atom": 0.7, "mean_states_per_eV_per_atom_in_ranges_from_the_fermi_level": {"−1.5 to 0 eV": 1.02, "−0.3 to 0 eV": 0.67, "0 to 0.3 eV": 0.8, "0 to 1.5 eV": 0.58}, "shares_at_the_fermi_level_percent": {"Pu 5f": 39, "Pt 5d": 19, "Pu 6d": 16, "Si 3p": 14, "Ga 4p": 6, "the rest": 6}, "states_at_the_fermi_level_per_eV_per_atom_of_its_element": {"Pu 6d": 0.56, "Pu 5f": 1.36, "Pt 5d": 0.33, "Ga 4s": 0.033, "Ga 4p": 0.42, "Si 3p": 0.33}}, "ground_state": {"method": "r²SCAN", "program": "our DFT code", "energy_above_hull_meV_per_atom": 0, "magnetic_order": "antiferromagnetic"}, "notes_on_the_results": {"notes": ["Within 1.5 eV of the Fermi level the density of states, per eV and atom and averaged over about 0.1 eV, is highest (1.44) at −0.65 eV. It stays above half of that from −1.73 to −0.28 eV, which reaches beyond those 1.5 eV. Within 1.5 eV of the Fermi level it is lowest (0.32) at +1.15 eV."]}, "run_times": {"this_property": ["Our DFT code, r²SCAN single point with density of states (20 atoms, 144 k-points, 847-point k-mesh for the density of states, spin-polarised): 8.0 min on 16 vCPUs (AMD EPYC)."]}}